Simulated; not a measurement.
{"formula": "CaSc2PaS6", "space_group": "R3", "property": "refractive index and optical absorption", "method": {"name": "r²SCAN by independent particles, moved to HSE06's gap, without excitons, local fields, phonons or spin–orbit coupling", "program": "dft", "known_error": "We have no test on magnets, and in our tests on 54 other crystals with direct gaps over 1.2 eV, it missed the refractive index measured below the gap by 3% on average."}, "notes": ["Spin–orbit coupling, which is left out, splits a partly filled f shell, and may change the gap and this spectrum markedly.", "The onsets share the error of HSE06's gap. We have no test on such magnets, and in our tests on four magnetic dioxides of actinides HSE06 missed the measured gap by 0.3 eV on average.", "Coordinates of k are in the reciprocal axes of the conventional cell.", "The remaining notes are on the crystal's structure and ground state.", "Few compounds of Pa have been made, so a missing competing phase is likelier than usual.", "A partly filled 5f shell has several states in r²SCAN, and a calculation can end in one that is up to 0.1 eV per atom above the lowest, with another gap and another ranking of the magnetic orders.", "r²SCAN puts the filled 5f levels of protactinium too high and the empty ones too low, so the real gap may be much wider than r²SCAN's.", "With spin–orbit coupling a gap in r²SCAN is usually too narrow, so it needn't be nearer the real one than the gap without.", "r²SCAN can choose the wrong magnetic order, or give one to a crystal that really has none."], "caution": "Some of these results are doubtful; see the notes after them.", "structure": {"cell": {"a": 6.768, "c": 17.834}, "sites": [["Ca", "3a", 0, 0, 0], ["Sc", "3a", 0, 0, 0.2049], ["Sc", "3a", 0, 0, 0.7081], ["Pa", "3a", 0, 0, 0.5075], ["S", "9b", 0.0453, 0.3476, 0.7799], ["S", "9b", 0.0613, 0.7123, 0.279]], "relaxed_in": "r²SCAN", "starting_structure": "a calculated one from the Alexandria database"}, "values": {"refractive_index_at_long_wavelengths": 2.4, "electronic_permittivity": 5.75, "refractive_index_at_589_nm": 2.97, "refractive_index_at_589_nm_by_polarisation": {"across c": 2.91, "along c": 3.09}, "birefringence_at_long_wavelengths": 0.004, "birefringence_at_589_nm": 0.177, "abbe_number": null, "onset_of_direct_absorption_at_1_per_μm_eV": 2.12, "onset_above_band_gap_eV": 0.0, "onset_of_direct_absorption_at_10_per_μm_eV": 2.14, "direct_absorption_at_589_nm_per_μm": 0, "efficiency_of_an_ideal_solar_cell_0.5_μm_thick_by_direct_absorption_percent": 18.3}, "ground_state": {"method": "r²SCAN", "program": "dft", "energy_above_hull_meV_per_atom": 60, "magnetic_order": "ferromagnetic"}, "notes_on_the_results": {"notes": ["Every transition is moved up by 1.53 eV, which makes the least direct gap 2.12 eV, as in HSE06. That is also its band gap.", "The transition across r²SCAN's least direct gap, at a point near k = (0.07, 0.53, 0.38), is weak: its Kane energy 2|p|²/m is 0.03 eV, as a mean over polarisations (0.02 across c and 0.04 along c). The first transition at that point whose mean Kane energy is 1 eV or more lies 2.78 eV higher. But absorption is strong just above that gap, so the transition across the least direct gap doesn't describe the edge.", "Up to 9 eV, the mean ε₂, smoothed by 0.1 eV, has a peak of 8.1 at 5.5 eV.", "The mean index doesn't rise from 656 nm to 486, where it is 2.58 and 2.41, so it has no Abbe number.", "Sunlight (AM1.5G) offers 12.1 mA/cm² above the band gap of 2.12 eV, of which a film 500 nm thick on a mirror, with no reflection at its front, absorbs 11.0. With only the radiative loss of a perfect absorber with that gap, a film's efficiency would be 18.3%. That is as uncertain as the absorption near the edge.", "The shift exceeds the gap that it corrects, so the strength of the absorption near the edge is uncertain. Where that absorption is strong, the index is uncertain too, even at long wavelengths. In a magnet one shift for all transitions is crude, and those within an ion's own shell, which colour many such crystals, are missing. With Pa, spin–orbit coupling could lower the edge by anything from almost nothing to about 1.2 eV, and no value from this spectrum is corrected for that. If p, d or f levels of Pa form a band edge, spin–orbit coupling mixes them, which can brighten a weak or forbidden transition, though not one that parity forbids. r²SCAN misplaces the f levels of Pa, so the transitions from or to them are unreliable.", "The remaining notes are on the crystal's structure and ground state.", "The ground state's moments on protactinium are the spins alone, without the orbital moments that spin–orbit coupling brings. The real moments on protactinium, and their order, may be quite different, or they may vanish."]}, "run_times": {"this_property": ["HSE06 single point with band energies, 2 runs (10 atoms, 3×3×3 k-mesh, bands at 6 k-points, spin-polarised): 1.9 to 2.7 min each on 16 vCPUs.", "PBEsol+U single point, 2 runs (10 atoms, 16 k-points, spin-polarised): 7 to 43 s each on 4 vCPUs (Intel Xeon).", "PBEsol+U search for the lowest filling of the orbitals (10 atoms, 16 k-points, spin-polarised, light settings): 34 s on 4 vCPUs (Intel Xeon).", "r²SCAN single point with independent-particle optics, 2 runs (10 atoms, 196 k-points, spin-polarised): 71 s (1 k-point for the optics, 43 empty bands) and 2.1 min (71 empty bands, k·p interpolation between the k-points) on 16 vCPUs.", "Together these used 2.2 vCPU-hours."]}}